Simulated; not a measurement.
{"formula": "Rb3TaH8", "space_group": "C2/c", "property": "spin–orbit splittings at the band edges", "method": {"name": "r²SCAN with spin–orbit coupling", "program": "dft", "known_error": "In our tests on 11 semiconductors with no atom heavier than tellurium, r²SCAN's split-off energies were typically 5% under the measured ones (in Carrier and Wei, arXiv:cond-mat/0403409), while its gaps are usually too narrow, and its spin splittings have had only one test against measurement (Sakano et al., arXiv:1205.3005)."}, "notes": ["The bands, and so the gap, were made self-consistent with spin–orbit coupling, with no atom moved.", "The crystal has an inversion, which with time reversal keeps every level twofold, so no band's spins are split.", "Coordinates of k are in the reciprocal axes of the conventional cell.", "The remaining notes are on the crystal's structure and ground state.", "The gap in r²SCAN is typically 20 to 30% too narrow, by our tests."], "values": {"r²SCAN_gap_without_the_coupling_eV": 2.85, "r²SCAN_gap_with_the_coupling_eV": 2.83, "valence_top_at": "zone-boundary point k = (1, 0, 0)", "conduction_bottom_at": "zone-boundary point k = (1, 0, 0)", "valence_spin_splitting_meV": 0, "valence_spin_splitting_coefficient_α_eV_Å": 0, "conduction_spin_splitting_meV": 0, "conduction_spin_splitting_coefficient_α_eV_Å": 0}, "structure": {"cell": {"a": 11.027, "b": 6.656, "c": 10.811, "beta": 104.99}, "sites": [["Rb", "4c", 0.25, 0.25, 0], ["Rb", "8f", 0.1243, 0.2438, 0.6233], ["Ta", "4e", 0, 0.2599, 0.25], ["H", "8f", 0.0605, 0.4539, 0.3777], ["H", "8f", 0.0429, 0.1526, 0.1114], ["H", "8f", 0.1238, 0.0691, 0.3273], ["H", "8f", 0.1435, 0.3691, 0.2245]], "relaxed_in": "r²SCAN", "starting_structure": "a guess, made by putting other elements into another crystal's structure, and relaxing or resizing it with learned potentials"}, "ground_state": {"method": "r²SCAN", "program": "dft", "energy_above_hull_meV_per_atom": 0, "magnetic_order": "none"}, "notes_on_the_results": {"notes": ["Without the coupling, neither edge is a threefold level that lies clear of the other bands, so no split-off energy is given."]}, "run_times": {"this_property": ["r²SCAN+SOC single point with band energies (24 atoms, 30 k-points, with a search for the band edges over many further k-points): 11 s on 16 vCPUs (AMD EPYC)."]}}